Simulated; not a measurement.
{"material": "amorphous Si₃₆Ge₂₈Se₃₆", "nominal_atomic_percent": {"Ge": 28.0, "Se": 36.0, "Si": 36.0}, "how_its_cells_were_made": "A learned potential (a NEP) cooled 6 melts of about 100 atoms (starting temperature 1200 K) at 0.7 K/ps, under 0.3 GPa, and another, PET-MAD, annealed them. VASP, in r²SCAN+rVV10 without spin, then relaxed each glass's atoms and volume at 0 K. The melts were cooled under a load, which was chosen to bring six trial glasses near their measured densities. So fast a quench leaves more disorder than a real glass has, and the composition may really crystallise or unmix.", "cell": "Number 2 of 6. One cell's values scatter about the glass's.", "atoms_in_the_cell": {"Ge": 28, "Se": 36, "Si": 36}, "structure": {"method": "A learned potential's quench, last relaxed in r²SCAN+rVV10 by our DFT code.", "cubic_cell_side_angstrom": 13.504, "positions_angstrom": {"Ge": [[5.59, 12.46, 4.9], [11.26, 12.75, 11.78], [7.88, 3.13, 4.58], [12.59, 2.82, 12.67], [2.61, 11.37, 0.85], [8.5, 10.92, 2.72], [10.92, 4.33, 11.63], [12.77, 8.04, 11.34], [3.61, 4.93, 4.35], [6.15, 12.84, 0.84], [3.38, 2.25, 7.8], [9.14, 7.72, 9.26], [12.22, 7.76, 1.62], [1.03, 8.23, 1.29], [7.87, 2.07, 9.4], [10.81, 0.85, 3.86], [4.73, 10.28, 3.79], [9.02, 4.22, 9.96], [7.18, 12.99, 3.08], [6.41, 1.64, 6.1], [13.28, 9.13, 9.21], [2.49, 4.93, 13.06], [7.48, 4.93, 2.91], [12.19, 11.39, 1.91], [9.62, 5.33, 7.78], [0.86, 0.95, 2.19], [12.33, 7.94, 7.37], [0.93, 10.4, 2.33]], "Se": [[5.87, 3.09, 8.16], [11.46, 12.41, 8.38], [2.44, 4.59, 7.62], [13.49, 2.49, 5.86], [5.23, 3.98, 2.42], [1.45, 12.07, 7.73], [5.3, 6.44, 5.34], [1.2, 3.29, 2.56], [4.28, 1.01, 1.48], [12.67, 5.69, 10.48], [10.75, 12.33, 5.26], [5.84, 10.47, 10.78], [1.73, 13.34, 4.11], [6.89, 7.89, 8.28], [4.12, 2.35, 5.2], [0.21, 5.88, 4.76], [8.03, 0.05, 10.77], [5.74, 2.39, 12.12], [9.23, 7.56, 13.2], [13.36, 2.07, 9.05], [8.63, 10.95, 0.34], [3.01, 6.89, 11.75], [9.2, 1.35, 7.51], [7.12, 9.2, 3.98], [1.11, 9.85, 4.73], [7.17, 5.56, 10.83], [9.48, 9.97, 10.55], [2.63, 3.61, 11.05], [5.34, 8.94, 0.13], [4.62, 10.24, 7.12], [2.0, 8.39, 8.7], [2.66, 7.03, 2.56], [9.99, 6.55, 4.37], [10.1, 8.91, 7.11], [3.77, 13.46, 10.7], [7.87, 11.57, 7.61]], "Si": [[3.65, 11.16, 10.64], [11.42, 2.92, 5.02], [12.05, 5.59, 8.13], [6.38, 10.05, 8.57], [11.24, 8.65, 13.12], [4.86, 10.8, 1.42], [10.96, 10.97, 13.4], [4.75, 5.22, 0.49], [9.56, 3.34, 6.35], [7.32, 0.89, 12.82], [9.84, 10.79, 8.52], [9.01, 1.87, 0.72], [2.31, 0.16, 0.51], [6.59, 4.42, 12.73], [0.19, 12.03, 11.57], [0.31, 4.27, 0.66], [0.8, 2.29, 11.11], [11.71, 5.04, 3.84], [11.29, 8.42, 3.75], [6.27, 7.04, 3.37], [4.74, 7.29, 1.56], [8.65, 1.38, 3.03], [0.26, 3.91, 7.66], [8.36, 4.16, 0.74], [12.13, 0.25, 2.01], [13.37, 11.51, 9.29], [3.96, 0.33, 3.82], [10.13, 5.47, 0.07], [11.97, 5.44, 1.53], [1.72, 0.28, 11.74], [1.4, 8.28, 12.45], [1.94, 10.53, 12.2], [13.15, 8.12, 5.09], [2.89, 10.48, 8.55], [10.69, 10.71, 3.62], [11.2, 1.05, 0.04]]}}, "density": {"method": "The volume that VASP's r²SCAN+rVV10 gave after the learned potential's quench.", "known_error": "It was about 4% under the measured density in 32 chalcogenide glasses and films.", "g_per_cm3": 3.97}, "thermal_conductivity": {"method": "Calculated by the harmonic theory of Allen and Feldman, in r²SCAN+rVV10 without spin, by our plane-wave PAW DFT code. That relaxed the cell's atoms again at its volume, to 0.003 eV/Å, and found its force constants by perturbation theory, at 300 eV and Γ. They were interpolated to 4×4×4 wavevectors, with the long-ranged forces of the Born charges. A mode's diffusivity sums its couplings to the others by the heat flux, and we gave that sum's delta function a Gaussian's standard deviation of 0.57 meV, which is four spacings of the lower half of the modes. The modes have Bose–Einstein statistics, and the structure is frozen at every temperature. Anharmonicity, the long free paths of sound waves, any electrons' heat and a film's interfaces are left out.", "known_error": "It usually reads low, and it failed its check on changes. For about 35 chalcogenide glasses and films at room temperature, it gave a median of about 0.75 of the measured value, and 0.6 to 1.15 for eight in ten. Most bulk selenides read about 0.7, as did Ge₂Sb₂Te₅, the best-measured film, while one laboratory's films and two Te-rich glasses mostly read high. It followed the changes among bulk Ge–Ga–Se glasses, but among like tellurides it did worse than assuming none. Other temperatures are unchecked, and many such glasses soften or crystallise below 600 K.", "at_300_k_w_per_m_k": 0.238, "along_x_y_and_z_at_300_k_w_per_m_k": [0.258, 0.239, 0.215], "by_temperature_w_per_m_k": {"100 K": 0.196, "150 K": 0.218, "200 K": 0.229, "250 K": 0.234, "300 K": 0.238, "400 K": 0.241, "500 K": 0.243, "600 K": 0.244}}, "dielectric_response": {"method": "Perturbation theory in r²SCAN+rVV10 by our DFT code, on one shifted k-point, with the ions' part from the harmonic modes at Γ. One soft mode can dominate that part in a cell.", "known_error": "These weren't checked against measurements, and defect levels in a quenched cell's gap can inflate them. In 99 chalcogenide cells the electronic constant was a median 6% above that of a method in VASP, and the static one 9%. In this cell, the program warned that the k-points may be too few for this response.", "electronic_dielectric_constant": 11.0, "static_dielectric_constant": 14.4, "mean_born_charges_e": {"Ge": 0.86, "Se": -1.69, "Si": 1.02}}, "run_times": ["r²SCAN+rVV10 relaxation, perturbation theory with a field and Allen–Feldman sums in our DFT code (100 atoms): 629 s on 16 vCPUs (AMD EPYC)."]}